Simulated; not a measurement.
{"formula": "C10H16Ag2I4N4", "space_group": "P-1", "property": "band gap under pressure", "method": {"name": "r²SCAN+rVV10, from cells of slightly less and more volume with the shape and atoms relaxed, at 0 K", "program": "dft", "known_error": "In our tests of r²SCAN on nine mostly stiff crystals without moments, the gap's dE/d ln V was on average 1.0 eV from the measured one and its dE/dP 7 meV per GPa, though a soft crystal's error per GPa can be many times that."}, "notes": ["Its molecules, chains or layers are only weakly bound to one another, so the modulus, and any slope per GPa, is rough.", "The slopes leave out spin–orbit coupling, which can change them.", "The remaining notes are on the crystal's structure and ground state.", "r²SCAN+rVV10 puts Cu's and Ag's filled d levels too high, so such a compound's gap is typically 0.6 to 1.1 eV too narrow, and can close.", "With spin–orbit coupling a gap in r²SCAN+rVV10 is usually too narrow, so it needn't be nearer the real one than the gap without."], "caution": "Some of these results are doubtful; see the notes after them.", "values": {"gap_slope_with_pressure_meV_per_GPa": 28.0, "gap_slope_with_log_volume_eV": -0.37, "least_direct_gap_slope_with_log_volume_eV": -0.25, "hydrostatic_bulk_modulus_GPa": 13.3}, "structure": {"cell": {"a": 7.045, "b": 7.392, "c": 9.676, "alpha": 87.63, "beta": 86.63, "gamma": 70.91}, "sites": [["Ag", "2i", 0.2048, 0.0095, 0.4969], ["C", "2i", 0.1707, 0.5677, 0.3369], ["C", "2i", 0.2106, 0.5375, 0.0791], ["C", "2i", 0.3142, 0.3983, 0.9898], ["C", "2i", 0.3957, 0.2936, 0.2028], ["C", "2i", 0.4386, 0.9356, 0.9837], ["N", "2i", 0.2643, 0.4699, 0.2104], ["N", "2i", 0.4292, 0.2472, 0.0691], ["H", "2i", 0.0431, 0.5206, 0.3697], ["H", "2i", 0.105, 0.6781, 0.0606], ["H", "2i", 0.1188, 0.721, 0.3141], ["H", "2i", 0.2796, 0.5342, 0.4168], ["H", "2i", 0.3189, 0.3937, 0.8783], ["H", "2i", 0.3316, 0.0021, 0.9046], ["H", "2i", 0.3574, 0.9076, 0.0774], ["H", "2i", 0.4632, 0.203, 0.2892], ["I", "2i", 0.0465, 0.8424, 0.7307], ["I", "2i", 0.4166, 0.2292, 0.6251]], "relaxed_in": "r²SCAN+rVV10", "starting_structure": "a measured one from the Crystallography Open Database"}, "ground_state": {"method": "r²SCAN+rVV10", "program": "dft", "energy_above_hull_meV_per_atom": 193, "band_gap_eV": 2.97, "band_gap_with_spin_orbit_eV": 2.8, "magnetic_order": "none"}, "notes_on_the_results": {"notes": ["With 2% less and more volume (steps of 0.02 in ln V), and the shape and atoms relaxed, the pressure changes by +0.29 and −0.25 GPa, which is a bulk modulus of 13.3 GPa. Each 1% of volume changes a by 0.27%, b by 0.50% and c by 0.24%, and the angles too.", "The r²SCAN+rVV10 gap changes by +7 meV when squeezed and by −8 meV when stretched, so dE/d ln V is −0.37 eV and dE/dP is 28.0 meV per GPa.", "The least direct gap changes by +4 meV when squeezed and by −5 meV when stretched, so its dE/d ln V is −0.25 eV and its dE/dP is 18.7 meV per GPa.", "A slope of under 1 eV in the volume is within the method's error, so even its sign is unsure."]}, "run_times": {"this_property": ["r²SCAN+rVV10 relaxation in a fixed cell, 11 runs (36 atoms, 90 k-points): from 21 s (1 step) to 80 s (9 steps) on 16 vCPUs (AMD EPYC), summing to 9.8 min.", "r²SCAN+rVV10 single point with band energies, 3 runs (36 atoms, 24 k-points, bands at 53 k-points): 9 to 15 s each on 16 vCPUs (AMD EPYC), summing to 39 s.", "Together these used 2.8 vCPU-hours."]}}